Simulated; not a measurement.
{"formula": "YbMgPd", "space_group": "Pnma", "property": "electric field gradients and quadrupole couplings", "method": {"name": "r²SCAN", "program": "our DFT code", "known_error": "In our tests on 74 crystals, 83 quadrupole couplings of various elements lay typically 10% from the measured ones, and within 25% four times in five, though small ones can be far off."}, "notes": ["The gradients are for atoms at rest. Vzz is the tensor's principal value of largest size. A coupling is the size of eQVzz/h, for the isotope's tabulated quadrupole moment Q (Stone, IAEA, INDC(NDS)-0833, 2021).", "Spin–orbit coupling is left out, which can move the gradients at and beside Yb. In our tests it moved some heavy elements' by next to nothing, and Bi's in Bi₂Se₃ by over half.", "The gradient at Pd is what is left of large parts that cancel. In our repeats of gradients over 0.3 × 10²¹ V/m² that passed our other checks, our DFT code's and VASP's sizes differed by over a quarter at 3 of 36 sites of Pd and 12 of 55 of Pt.", "The remaining notes are on the crystal's structure and ground state.", "r²SCAN binds trivalent Yb too weakly, by about 0.6 eV for each Yb atom beyond its usual error, and divalent YbCl₂ by 0.4, in our tests against measurement. It also puts Yb's filled 4f levels too high, which narrows the gap of a compound of divalent Yb or closes it."], "caution": "Some of these results are doubtful; see the notes after them.", "values": {"sites": {"Yb": {"Vzz_1e21_V_per_m2": null}, "Mg": {"Vzz_1e21_V_per_m2": -0.48, "asymmetry": 0.01, "Vzz_axis": "at 51° to its shortest bond (to Pd)", "isotope": "25Mg", "quadrupole_coupling_size_MHz": 2.3, "highest_NQR_line_MHz": 0.688}, "Pd": {"Vzz_1e21_V_per_m2": -4.94, "asymmetry": 0.59, "isotope": "105Pd", "quadrupole_coupling_size_MHz": 78.9, "highest_NQR_line_MHz": 22.4}}}, "structure": {"cell": {"a": 7.201, "b": 4.221, "c": 8.493}, "sites": [["Yb", "4c", 0.0344, 0.25, 0.1752], ["Mg", "4c", 0.1379, 0.25, 0.5597], ["Pd", "4c", 0.2613, 0.25, 0.8717]], "relaxed_in": "r²SCAN", "starting_structure": "a measured one from the Crystallography Open Database"}, "ground_state": {"method": "r²SCAN", "program": "our DFT code", "energy_above_hull_meV_per_atom": 0, "magnetic_order": "none"}, "notes_on_the_results": {"notes": ["In 10²¹ V/m², Vzz comes out as +7.82 (asymmetry 0.19) at Yb. That isn't given as a value, since the f shell may be partly filled, and this calculation can't be relied on for which of its orbitals are filled.", "Among the atoms of Mg, Vzz lies along 2 different directions.", "At Pd, a coarser mesh of k-points may change the gradient by up to a quarter, or by 0.04 × 10²¹ V/m² where it is small.", "The remaining notes are on the crystal's structure and ground state.", "Learned potentials relaxed some other structures of this formula and put them higher, and DFT didn't calculate them, so one may still be lower.", "Spin–orbit coupling takes the ground state's density of states at the Fermi level from 0.72 to 1.73 per eV per atom. So large a change may come from a sharp peak, and is then unreliable."]}, "run_times": {"this_property": ["Our DFT code, r²SCAN single point with electric field gradients, 2 runs (12 atoms): 19 s (360 k-points) and 30 s (720 k-points) on 16 vCPUs (AMD EPYC)."]}}